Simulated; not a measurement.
{"formula": "Cs2TcBrCl5", "space_group": "I4mm", "property": "magnetocrystalline anisotropy and orbital moments", "method": {"name": "r²SCAN with spin–orbit coupling, in the projected form, by second variation", "program": "dft", "known_error": "On insulators with first-row d³ or high-spin d⁵ ions in our tests, it missed the measured anisotropy by up to 0.35 meV per magnetic atom. On eight of those in the DFT code, second variation missed by up to 0.13 meV, which was half of that crystal's measured value, and gave the wrong sign for one with a tiny anisotropy. r²SCAN has no unique form for spins that can tilt. On 60 random magnets with small cells, in the DFT code but with older PAW data and coarser k-meshes, the spin–orbit part in its multicollinear form, which we trust less, differed from the projected form's by a median of 21%, and had the other sign for 6. In the projected form, second variation came within 10% of self-consistent runs for 56 of the 58 of those that had both."}, "notes": ["In the calculated order, spins are opposed in all of the Tc–Tc pairs at 7.22 Å and in none at 7.30 Å. The real crystal's pattern can be another.", "With 4d and 5d ions we have set three insulators against measurements, whose sizes are uncertain by a factor of two or three. For SrRu₂O₆ and NaOsO₃ r²SCAN gave the measured easy axis, but a smaller size, by up to about five times, or fifteen with canting left out. For (NH₄)₂ReF₆, with rubidium standing in for its ammonium, it gave about twice the size that a powder's susceptibility suggests, and the other sign.", "The anisotropy is for 0 K, and includes the dipolar energy. We haven't tested the orbital moments against measurements.", "An element's sites are numbered as they come in the structure.", "The remaining notes are on the crystal's structure and ground state.", "Without a U, the gap in r²SCAN+rVV10 of a compound with moments on an open d shell can be several times too narrow.", "r²SCAN+rVV10 can choose the wrong magnetic order, or give one to a crystal that really has none."], "values": {"anisotropy_constant_MJ_per_m3": -0.26, "anisotropy_energy_meV_per_magnetic_atom": -0.43, "easy_plane_at_right_angles_to": "c", "direction_is_clear_of_the_known_error": true, "orbital_moments_μB": {"spins along c": {"Tc": -0.024, "Br": 0.005, "Cl1": 0.0, "Cl2": 0.005}, "spins along a": {"Tc": -0.004, "Br": 0.004, "Cl1": 0.004, "Cl2": 0.003}}}, "structure": {"cell": {"a": 7.302, "c": 10.1}, "sites": [["Cs", "4b", 0, 0.5, 0], ["Tc", "2a", 0, 0, 0.2505], ["Br", "2a", 0, 0, 0.0011], ["Cl", "2a", 0, 0, 0.4852], ["Cl", "8c", 0.2294, 0.2294, 0.2498]], "relaxed_in": "r²SCAN+rVV10", "starting_structure": "a calculated one from the Alexandria database"}, "ground_state": {"method": "r²SCAN+rVV10", "program": "dft", "energy_above_hull_meV_per_atom": 2, "magnetic_order": "antiferromagnetic"}, "notes_on_the_results": {"notes": ["Spin–orbit coupling is added to the collinear state by second variation. In r²SCAN the spin moments within atomic spheres are Tc ±2.08, Cl1 ±0.05, Cl2 ±0.05 μB. Without spin–orbit coupling, and on a rough k-mesh, the gap is about 2.1 eV.", "The spins lie in the plane at right angles to c. Along c they cost 0.43 meV per magnetic atom more, so K = −0.255 MJ/m³.", "In meV per magnetic atom, the energy along a less that along c is made of −0.42 from spin–orbit coupling in second variation and −0.01 from the dipolar fields between the atoms (without a sample's shape). Half the change in each element's spin–orbit energy is Cs +0.01, Tc −0.09, Br −0.35, Cl +0.04. That splits what two elements cause together equally between them, and would add up to the first part if second order were exact.", "Orbital moments are means over a site's atoms, projected on orthogonalised (Löwdin) atomic orbitals, in second variation, and positive where parallel to the atom's spin.", "The dipolar part is summed over the spin density of the run without spin–orbit coupling. It leaves out each atom's field on itself, taking an atom to be all the points that lie nearest to it.", "In its projected form, r²SCAN sees the spin density only along the direction that is being tested, so a tilt of the spins away from that direction has no exchange field.", "The finest k-mesh has 256 points, with a smearing of 0.05 eV. The directions are compared by their free energies at that smearing. The PAW data and the cutoff, of 528 eV, are the defaults of the DFT code."]}, "run_times": {"this_property": ["r²SCAN single point (18 atoms, 32 k-points, spin-polarised): 33 s on 4 vCPUs (Intel Xeon).", "NumPy and SciPy, dipolar sum over the spin density: 32 s on 4 vCPUs (Intel Xeon).", "r²SCAN single point with force-theorem magnetic anisotropy, continued from the converged state, 2 runs (18 atoms, 32 k-points, spin-polarised): 1.8 min and 4.0 min (256-point k-mesh for the non-self-consistent bands) on 4 vCPUs (Intel Xeon).", "Together these used 28 vCPU-minutes."]}}